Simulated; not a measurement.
{"formula": "Ti2PtCu3", "space_group": "Fddd", "property": "electric field gradients and quadrupole couplings", "method": {"name": "r²SCAN", "program": "dft", "known_error": "These runs use's own PAW data, which differ from the ground state's."}, "notes": ["The gradients are for atoms at rest. Vzz is the tensor's principal value of largest size. A coupling is the size of eQVzz/h, for the isotope's tabulated quadrupole moment Q (Stone, IAEA, INDC(NDS)-0833, 2021). A site's number counts its element's sites in the structure's order.", "Spin–orbit coupling is left out, which can move the gradients at and beside Pt. In our tests it moved some heavy elements' by next to nothing, and Bi's in Bi₂Se₃ by over half.", "At Ti, Cu1 and Cu2, a coarser mesh of k-points may change the gradient by up to a quarter, or by 0.04 × 10²¹ V/m² where it is small.", "We haven't compared a gradient at Pt with measurement, so the known error doesn't cover it."], "caution": "Some of these results are doubtful; see the notes after them.", "structure": {"origin_choice": 2, "cell": {"a": 5.565, "b": 7.287, "c": 16.271}, "sites": [["Ti", "16g", 0.125, 0.125, 0.3011], ["Pt", "8a", 0.125, 0.125, 0.125], ["Cu", "8b", 0.125, 0.125, 0.625], ["Cu", "16g", 0.125, 0.125, 0.4651]], "relaxed_in": "r²SCAN", "starting_structure": "a calculated one from the Alexandria database"}, "values": {"sites": {"Ti": {"Vzz_1e21_V_per_m2": 3.0, "asymmetry": 0.55, "isotope": "49Ti", "quadrupole_coupling_size_MHz": 17.9, "highest_NQR_line_MHz": 3.72}, "Pt": {"Vzz_1e21_V_per_m2": 12.7, "asymmetry": 0.81, "Vzz_axis": "along a (towards a neighbouring Cu)"}, "Cu1": {"Vzz_1e21_V_per_m2": 2.66, "asymmetry": 0.19, "isotope": "63Cu", "quadrupole_coupling_size_MHz": 14.2, "highest_NQR_line_MHz": 7.13}, "Cu2": {"Vzz_1e21_V_per_m2": -1.61, "asymmetry": 0.37, "isotope": "63Cu", "quadrupole_coupling_size_MHz": 8.58, "highest_NQR_line_MHz": 4.39}}}, "ground_state": {"method": "r²SCAN", "program": "dft", "energy_above_hull_meV_per_atom": 69, "magnetic_order": "none"}, "notes_on_the_results": {"notes": ["By Löwdin's projections in the DFT code, Pt's d orbitals hold 8.92 electrons, and dxy + dx²−y² − (dxz + dyz)/2 − dz² is −0.05, with z along the axis of Vzz. These counts move charge from anions to cations, so they compare only between sites with like neighbours, and to about 0.03 electron. A positive imbalance makes Vzz more positive, but uneven p orbitals, which aren't counted, often outweigh it.", "The gradient at Pt is what is left of large parts that cancel.", "Where the asymmetry is near 1, Vzz's sign and axis say little."]}, "run_times": {"this_property": ["r²SCAN single point with electric field gradients (12 atoms, 1,176 k-points): 85 s on 4 vCPUs (Intel Xeon).", "r²SCAN single point with electric field gradients on a coarser k-mesh as a check (12 atoms, 504 k-points): 53 s on 4 vCPUs (Intel Xeon).", "r²SCAN single point (12 atoms, 504 k-points): 69 s on 4 vCPUs (AMD EPYC).", "Together these used 14 vCPU-minutes."]}}